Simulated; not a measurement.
{"formula": "Be2TeS", "space_group": "I-42d", "property": "lattice thermal conductivity", "of": {"temperature_K": 600}, "method": {"name": "the phonons' Boltzmann equation with three-phonon, four-phonon and isotope scattering, and wave-like tunnelling between branches, on forces from r²SCAN", "program": "The DFT code, phono3py 4.13 and FourPhonon 1.3, with our own scripts for the force constants", "known_error": "In our test of r²SCAN near 300 K on 44 crystals that are bonded in three dimensions, it lay typically 13% above single crystals' measured values and 50% above polycrystals', and one in ten was off by a factor of 2."}, "notes": ["Te and S are ordered here on sites with like surroundings, over which a real sample may mix them at random. The conductivity is the ordered model's. Scattering by disorder is left out, so the disordered alloy's may be several times lower, above all where it mixes unlike masses.", "The conductivity is a mean over directions, for the perfect lattice as it is at 0 K, whether or not that survives to this temperature.", "The force constants were fitted to the forces in 140 randomly displaced supercells, with Born charges found by perturbation theory with r²SCAN.", "The strongest bonds set the cubic forces' share, which says little of a loosely held atom.", "The carriers' medians are weighted by the heat that each mode carries, and that of the free path needn't be the product of the other two. These medians follow whichever modes still carry the heat, so more scattering can raise them.", "Branches are counted from the lowest at each wavevector.", "The phonons' mesh has 1,210 wavevectors, and a listed mode's share of the heat is that of all its equivalent wavevectors together. The modes nearest Γ also stand for the longer waves that the mesh misses, so their shares, and those of the lowest frequencies, depend on the mesh.", "Tunnelling between branches is in the conductivity, and is left out of the shares of the heat and of the medians.", "The grains' walls are taken to scatter every phonon. The values by axis within one grain have the bulk crystal's tunnelling.", "Wavevectors q are in the reciprocal axes of the conventional cell.", "The values leave out spin–orbit coupling.", "The remaining notes are on the crystal's structure and ground state.", "The gap in r²SCAN is typically 20 to 30% too narrow, by our tests.", "With spin–orbit coupling a gap in r²SCAN is usually too narrow, so it needn't be nearer the real one than the gap without."], "values": {"conductivity_W_per_m_K": 14, "conductivity_by_axis_W_per_m_K": {"a": 13, "b": 13, "c": 15}, "isotopically_pure_conductivity_W_per_m_K": 14, "conductivity_in_100_nm_grains_W_per_m_K": 6.5, "conductivity_by_axis_within_one_100_nm_grain_W_per_m_K": {"a": 6.3, "b": 6.3, "c": 6.9}, "frequency_below_which_heat_is_carried_in_100_nm_grains_cm-1": {"50%": 83, "90%": 211}, "percent_of_heat_by_the_lowest_three_branches_in_100_nm_grains": 71, "lattice_thermal_diffusivity_mm2_per_s": 6.3, "isochoric_heat_capacity_MJ_per_m3_K": 2.13, "heat_carriers": {"median_free_path_nm": 120, "median_speed_km_per_s": 3.1, "median_lifetime_ps": 41, "percent_of_heat_capacity_that_carries_half_the_heat": 0.8}, "frequency_below_which_heat_is_carried_cm-1": {"50%": 58, "90%": 126}, "percent_of_heat_by_frequency_cm-1": {"0 to 50": 37, "50 to 75": 28, "75 to 100": 16, "100 to 125": 7, "125 to 150": 4, "150 to 175": 0, "175 to 200": 1, "200 to 225": 2, "over 225": 4}, "percent_of_heat_by_branch": {"1": 40, "2": 22, "3": 22, "4": 3, "5": 3, "6": 3, "7 to 24": 6}, "modes_that_carry_the_most_heat": [{"branch": 1, "at": "q = (1/11, 0, 1/5)", "equivalent_wavevectors": 8, "frequency_cm-1": 26, "speed_km_per_s": 3.0, "lifetime_ps": 240, "percent_of_heat": 4.9}, {"branch": 3, "at": "q = (1/11, 0, 0)", "equivalent_wavevectors": 4, "frequency_cm-1": 32, "speed_km_per_s": 5.5, "lifetime_ps": 130, "percent_of_heat": 4.8}, {"branch": 3, "at": "q = (1/11, 0, 1/5)", "equivalent_wavevectors": 8, "frequency_cm-1": 52, "speed_km_per_s": 5.6, "lifetime_ps": 50, "percent_of_heat": 3.5}, {"branch": 1, "at": "q = (2/11, 1/11, 1/5)", "equivalent_wavevectors": 16, "frequency_cm-1": 47, "speed_km_per_s": 3.2, "lifetime_ps": 72, "percent_of_heat": 2.5}, {"branch": 2, "at": "q = (1/11, 0, 1/5)", "equivalent_wavevectors": 8, "frequency_cm-1": 35, "speed_km_per_s": 4.0, "lifetime_ps": 60, "percent_of_heat": 2.2}, {"branch": 1, "at": "q = (1/11, 1/11, 1/5)", "equivalent_wavevectors": 8, "frequency_cm-1": 34, "speed_km_per_s": 3.1, "lifetime_ps": 100, "percent_of_heat": 2.0}, {"branch": 3, "at": "q = (0, 0, 1/5)", "equivalent_wavevectors": 2, "frequency_cm-1": 35, "speed_km_per_s": 5.4, "lifetime_ps": 96, "percent_of_heat": 2.0}, {"branch": 3, "at": "q = (1/11, 1/11, 0)", "equivalent_wavevectors": 4, "frequency_cm-1": 49, "speed_km_per_s": 5.7, "lifetime_ps": 54, "percent_of_heat": 1.9}], "heat_capacity_weighted_anharmonic_linewidth_percent_of_frequency": 1.2, "cubic_forces_at_classical_thermal_displacements_percent_of_harmonic": 23, "four_phonon_percent_of_heat_carrying_phonons_scattering": 8, "tunnelling_percent_of_conductivity": 1}, "structure": {"cell": {"a": 5.266, "c": 10.492}, "sites": [["Be", "8d", 0.2965, 0.25, 0.125], ["Te", "4a", 0, 0, 0], ["S", "4b", 0, 0, 0.5]], "relaxed_in": "r²SCAN", "starting_structure": "a calculated one from the Alexandria database"}, "ground_state": {"method": "r²SCAN", "program": "dft", "energy_above_hull_meV_per_atom": 72, "magnetic_order": "none"}, "notes_on_the_results": {"notes": ["The conductivity would be 10% higher without four-phonon scattering, and unchanged in the relaxation-time approximation.", "Our own correction for the longest sound waves, which phono3py's mesh samples poorly, gives 12% of the conductivity.", "By the fitted force constants, the lowest optical mode at Γ is 127 cm⁻¹, moving the atoms mostly perpendicular to c, with 93% of its kinetic energy on Te; and the lowest mode of the waves that double the cell, at q = (1/2, 0, 1/2), is 88 cm⁻¹, with 93% of its kinetic energy on Te.", "A separate calculation of its harmonic spectrum, by frozen waves, found no imaginary mode at its own wavevectors."]}, "run_times": {"this_property": ["Drawing of randomly displaced supercells: 1 s on 4 vCPUs (Intel Xeon).", "r²SCAN single point, 70 runs: from 6 s to 16 s (both of those: 40 atoms, 12 k-points) on 16 vCPUs (AMD EPYC), summing to 13 min.", "r²SCAN single point, 74 runs: from 10 s (24 atoms, 16 k-points) to 27 s (40 atoms, 9 k-points) on 4 vCPUs (AMD EPYC), summing to 19 min.", "r²SCAN DFPT permittivity and Born charges with their ground state (8 atoms, 5×5×5 k-mesh, further k-points of its own for the field's response): 10 s on 16 vCPUs (AMD EPYC).", "phono3py and FourPhonon, phonon Boltzmann transport with three-phonon scattering and randomly sampled four-phonon processes, after a fit of force constants to given forces (8 atoms, 1,210 three-phonon q-points): 3.0 min on 16 vCPUs (AMD EPYC).", "Together these used 5.5 vCPU-hours."]}}